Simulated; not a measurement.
{"material": "amorphous Zn₅₀Ga₂₇Si₁₇Ge₆ oxide", "nominal_atomic_percent": {"Ga": 11.42, "Ge": 2.54, "O": 57.72, "Si": 7.19, "Zn": 21.14}, "how_its_cells_were_made": "The learned potential PET-MAD-S 1.6 cooled 6 melts of about 98 atoms (starting temperature 2800 to 3300 K) at 61 to 73 K/ps, with its pressure corrected to DFT's, to 45% of their starting temperature, and then to 300 K in a few ps. VASP, in r²SCAN+rVV10 without spin, then relaxed each glass's atoms and volume at 0 K. Springs kept the hot anions from pairing. So fast a quench leaves more disorder than a real glass has, and the composition may really crystallise or unmix.", "cell": "Number 2 of 6. One cell's values scatter about the glass's.", "atoms_in_the_cell": {"Ga": 10, "Ge": 3, "O": 55, "Si": 7, "Zn": 20}, "structure": {"method": "A learned potential's quench, last relaxed in r²SCAN+rVV10 by our DFT code.", "cubic_cell_side_angstrom": 10.783, "positions_angstrom": {"Ga": [[9.49, 6.17, 0.52], [1.23, 9.11, 5.36], [2.26, 2.62, 10.51], [7.85, 8.38, 3.38], [3.71, 4.54, 1.56], [4.26, 7.99, 5.91], [4.37, 8.27, 9.29], [3.54, 1.42, 2.88], [8.9, 7.76, 6.61], [8.37, 2.32, 7.23]], "Ge": [[6.8, 5.62, 2.02], [0.03, 8.12, 2.37], [1.74, 4.2, 6.17]], "O": [[10.37, 3.55, 2.83], [1.02, 2.61, 9.21], [4.26, 3.03, 2.49], [9.34, 9.03, 2.55], [7.1, 4.76, 3.57], [3.54, 9.65, 10.09], [3.76, 1.55, 10.25], [7.67, 2.26, 2.57], [7.97, 7.62, 5.06], [6.0, 7.74, 9.92], [1.02, 10.71, 6.2], [9.83, 2.52, 0.4], [1.11, 8.92, 3.53], [4.93, 6.33, 5.38], [9.05, 3.79, 8.22], [2.99, 7.04, 9.37], [3.03, 0.13, 1.59], [10.75, 10.3, 9.62], [7.21, 10.07, 3.6], [1.22, 2.58, 6.3], [2.6, 5.51, 2.69], [5.49, 0.05, 0.75], [7.18, 4.95, 6.62], [4.91, 9.09, 4.61], [10.39, 0.89, 2.44], [2.41, 7.82, 5.88], [4.83, 8.6, 7.51], [7.84, 8.34, 8.0], [5.76, 2.85, 5.34], [6.32, 0.17, 5.89], [6.6, 2.09, 7.63], [8.14, 10.74, 0.58], [8.93, 2.42, 5.46], [4.18, 1.28, 6.93], [6.76, 2.08, 10.45], [3.36, 4.19, 5.57], [8.64, 7.72, 10.56], [9.56, 1.02, 7.71], [2.9, 4.33, 10.73], [9.51, 6.11, 7.14], [2.24, 0.98, 4.04], [7.7, 5.9, 9.05], [5.34, 5.25, 1.22], [1.52, 2.39, 1.42], [6.61, 10.56, 9.18], [6.86, 7.3, 2.37], [8.13, 5.02, 0.99], [0.6, 8.5, 0.78], [10.32, 6.44, 2.3], [1.56, 5.12, 7.71], [4.68, 4.13, 8.35], [0.84, 5.33, 5.12], [10.61, 8.44, 6.52], [5.11, 0.82, 3.66], [0.08, 5.83, 10.2]], "Si": [[7.47, 7.47, 9.4], [6.78, 0.43, 10.6], [5.82, 10.37, 4.38], [3.95, 0.09, 0.23], [10.72, 2.36, 1.76], [5.63, 1.64, 6.39], [8.32, 5.17, 7.74]], "Zn": [[2.62, 1.23, 5.92], [0.82, 6.66, 6.69], [8.43, 0.45, 2.45], [8.66, 3.38, 3.85], [10.76, 10.15, 7.79], [10.33, 1.4, 9.57], [1.45, 7.26, 10.39], [0.77, 5.04, 3.17], [3.34, 5.21, 9.02], [5.99, 2.74, 3.4], [10.53, 1.47, 5.89], [0.19, 4.31, 9.02], [9.53, 9.48, 10.77], [1.31, 10.76, 2.64], [5.32, 2.62, 9.26], [6.37, 9.77, 7.56], [5.14, 4.38, 6.54], [3.51, 5.64, 4.3], [6.84, 6.01, 5.03], [7.98, 3.04, 0.76]]}}, "density": {"method": "The volume that VASP's r²SCAN+rVV10 gave after the learned potential's quench.", "known_error": "It was 4% from the measured density (root mean square) in 45 oxide glasses and dense films.", "g_per_cm3": 4.37}, "thermal_conductivity": {"method": "Calculated by the harmonic theory of Allen and Feldman, in r²SCAN+rVV10 without spin, by our plane-wave PAW DFT code. That relaxed the cell's atoms again at its volume, to 0.003 eV/Å, and found its force constants by perturbation theory, at 500 eV and Γ. They were interpolated to 4×4×4 wavevectors, with the long-ranged forces of the Born charges. A mode's diffusivity sums its couplings to the others by the heat flux, and we gave that sum's delta function a Gaussian's standard deviation of 1.1 meV, which is four spacings of the lower half of the modes. The modes have Bose–Einstein statistics, and the structure is frozen at every temperature. Anharmonicity, the long free paths of sound waves, any electrons' heat and a film's interfaces are left out.", "known_error": "It usually reads low, and it failed its check on films. For about 55 bulk oxide glasses at room temperature, it gave a median 0.8 of the measured value, and 0.65 to 1.1 for eight in ten. About a quarter of those were measured as diffusivities, which we multiplied by our own heat capacities. For 19 oxide and nitride films the median was 0.8 too, but that range was 0.5 to 1.6, and it predicted the changes between one laboratory's films no better than assuming none. In–Zn and In–Ga–Zn oxides read 0.45 to 0.75, and no oxide of Hf or Zr could be checked. Other temperatures are nearly unchecked, and the cold values can be much lower still, as Si₃N₄'s was at 100 K.", "at_300_k_w_per_m_k": 0.647, "along_x_y_and_z_at_300_k_w_per_m_k": [0.679, 0.649, 0.614], "by_temperature_w_per_m_k": {"100 K": 0.427, "150 K": 0.524, "200 K": 0.582, "250 K": 0.62, "300 K": 0.647, "400 K": 0.682, "500 K": 0.701, "600 K": 0.713}}, "dielectric_response": {"method": "Perturbation theory in r²SCAN+rVV10 by our DFT code, on a shifted 2×2×2 mesh, with the ions' part from the harmonic modes at Γ. One soft mode can dominate that part in a cell.", "known_error": "These weren't themselves checked against measurements. In 356 oxide cells both constants were a median 2% above those of a method in VASP, whose static constant erred by about 25% against measured oxides. That one was 1.6 to 1.8 times too high for five of nine films with much La or Zr, and only 0.4 to 0.6 of the four highest measured constants, those of Nb₂O₅, SrTa₂O₆, LaLuO₃ and a bismuth borate.", "electronic_dielectric_constant": 3.17, "static_dielectric_constant": 9.76, "mean_born_charges_e": {"Ga": 2.8, "Ge": 3.05, "O": -1.83, "Si": 3.15, "Zn": 2.08}}, "run_times": ["r²SCAN+rVV10 relaxation, perturbation theory with a field and Allen–Feldman sums in our DFT code (95 atoms): 513 s on 16 vCPUs (AMD EPYC)."]}